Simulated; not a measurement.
{"formula": "Na2RhF6", "space_group": "P4_2/mnm", "property": "effective masses", "method": {"name": "r²SCAN without spin–orbit coupling or phonons, as the bare bands' conductivity masses, averaged over each edge's carriers at 300 K", "program": "The DFT code and BoltzTraP2 26.3.1"}, "notes": ["A carrier's mass is the harmonic mean over directions.", "The distance to the next band is the least at one k-point, among the states within 0.1 eV of the edge.", "The masses are averaged over magnetic domains.", "The moments are held in their order, which a real crystal may have lost at 300 K. Another order, even of nearly the same energy, can halve or double a heavy mass.", "Values are capped at 50 mₑ. A heavier mass is only rough, and the interpolation's noise can make it far too light.", "The remaining notes are on the crystal's structure and ground state.", "r²SCAN can choose the wrong magnetic order, or give one to a crystal that really has none."], "caution": "Some of these results are doubtful; see the notes after them.", "structure": {"cell": {"a": 4.981, "c": 9.961}, "sites": [["Na", "4e", 0, 0, 0.3338], ["Rh", "2a", 0, 0, 0], ["F", "4f", 0.27, 0.27, 0], ["F", "8j", 0.3152, 0.3152, 0.3571]], "relaxed_in": "r²SCAN", "starting_structure": "a calculated one from the Alexandria database"}, "values": {"electron_mass_mₑ": "over 50", "electron_masses_by_direction_mₑ": {"in the ab plane": "over 50", "along c": "over 50"}, "electron_density_of_states_mass_mₑ": 27, "effective_density_of_conduction_states_at_300_K_per_cm3": 3.5e+21, "distance_to_the_next_conduction_band_of_its_spin_eV": 0.0, "hole_mass_mₑ": "over 50", "hole_masses_by_direction_mₑ": {"in the ab plane": "over 50", "along c": "over 50"}, "hole_density_of_states_mass_mₑ": 25, "effective_density_of_valence_states_at_300_K_per_cm3": 3.1e+21, "distance_to_the_next_valence_band_of_its_spin_eV": 0.0}, "ground_state": {"method": "r²SCAN", "program": "dft", "energy_above_hull_meV_per_atom": 0, "magnetic_order": "antiferromagnetic", "kind_of_order_is_decided_in_this_method": false}, "notes_on_the_results": {"notes": ["Electrons: 150 mₑ in the ab plane and 120 along c, with a harmonic mean of 140. Their density-of-states mass, with all bands and valleys, is 26.8 mₑ. At the edge's own wavevector, the next band of its spin lies 0.05 eV higher. Among the states within 0.1 eV of the edge, that vertical distance falls to zero.", "Holes: 60 mₑ in the ab plane and 1000 along c, with a harmonic mean of 88. Their density-of-states mass, with all bands and valleys, is 24.6 mₑ. Two bands of one spin meet at the edge, to within 5 meV.", "The gap of these bands, 0.53 eV, is well under HSE06's, 2.40, so their edges may be other states than the real ones, or have other shapes.", "The magnetic cell is twice as large as the crystal's primitive cell. That folds the bands, so the next band can be the same one, brought from another wavevector.", "The remaining notes are on the crystal's structure and ground state.", "The magnetic order is undecided, since the lowest states are too close to rank with confidence.", "The gap depends on the order: in r²SCAN and on the same k-points, another state, with a net moment of 1.0 μB per formula unit, has a gap that is 0.15 eV narrower.", "Without a U, the gap in r²SCAN of a compound with moments on an open d shell can be several times too narrow.", "The ground state leaves out spin–orbit coupling, which is strong on Rh, and can change or remove the moments, and with them the order and any gap."], "on_the_method": {"known_error": "We have no test on magnets or on bands as narrow as its electrons' and holes', whose masses depend strongly on the functional, and whose real carriers often hop as small polarons."}}, "run_times": {"this_property": ["r²SCAN single point with band energies, 4 runs (36 atoms, 96 k-points, spin-polarised): from 36 s (bands at 32 k-points) to 2.5 min (bands at 320 k-points) on 16 vCPUs, summing to 5.7 min.", "BoltzTraP2, band interpolation and Boltzmann transport (36 atoms, 20 bands, 32 irreducible k-points): 4 s on 4 vCPUs (AMD EPYC).", "Together these used 91 vCPU-minutes."]}}